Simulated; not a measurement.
{"formula": "KNpTe2", "space_group": "R-3m", "property": "electric field gradients and quadrupole couplings", "method": {"name": "r²SCAN+rVV10", "program": "dft", "known_error": "In our tests on 74 crystals, none a known magnet or with a U, 83 quadrupole couplings lay typically 10% from the measured ones, but small ones can be far off, and in four salts with nearly degenerate d orbitals Fe's Mössbauer splittings were mostly 1.6 to 3 times too large."}, "notes": ["The gradients are for atoms at rest. Vzz is the tensor's principal value of largest size. A coupling is the size of eQVzz/h, for the isotope's tabulated quadrupole moment Q (Stone, IAEA, INDC(NDS)-0833, 2021).", "Spin–orbit coupling is left out, which can move the gradients at and beside Np and Te. In our tests it moved some heavy elements' by next to nothing, and Bi's in Bi₂Se₃ by over half.", "The gradients are those of the magnetic state, whose order, uneven filling of the orbitals or slight distortion can give a site a gradient or an asymmetry that the structure's symmetry forbids. Where it makes a site's atoms differ, the largest is given. An NQR line leaves out the hyperfine field of that order, which would split it.", "The remaining notes are on the crystal's structure and ground state.", "A partly filled 5f shell has several states in r²SCAN, and a calculation can end in one that is up to 0.1 eV per atom above the lowest, with another gap and another ranking of the magnetic orders.", "The ground state's moments on neptunium are the spins alone, without the orbital moments that spin–orbit coupling brings. The real moments on neptunium, and their order, may be quite different, or they may vanish.", "The ground state's two gaps alone don't show whether spin–orbit coupling has inverted the bands.", "With moments on an open 5f shell, the gap in r²SCAN+rVV10 was typically one to two thirds of HSE06's in our tests, both without spin–orbit coupling, which may narrow them.", "With spin–orbit coupling a gap in r²SCAN+rVV10 is usually too narrow, unless the bands are inverted, so it needn't be nearer the real one than the gap without.", "r²SCAN+rVV10 can choose the wrong magnetic order, or give one to a crystal that really has none."], "caution": "Some of these results are doubtful; see the notes after them.", "structure": {"cell": {"a": 4.583, "c": 24.282}, "sites": [["K", "3a", 0, 0, 0], ["Np", "3b", 0, 0, 0.5], ["Te", "6c", 0, 0, 0.239]], "relaxed_in": "r²SCAN+rVV10", "starting_structure": "a calculated one from the Alexandria database"}, "values": {"sites": {"K": {"Vzz_1e21_V_per_m2": -0.72, "asymmetry": 0.15, "Vzz_axis": "along c", "isotope": "39K", "quadrupole_coupling_size_MHz": 1.05, "highest_NQR_line_MHz": 0.526}, "Np": {"Vzz_1e21_V_per_m2": null}, "Te": {"Vzz_1e21_V_per_m2": 1.04, "asymmetry": 0.98}}}, "ground_state": {"method": "r²SCAN+rVV10", "program": "dft", "energy_above_hull_meV_per_atom": 0, "magnetic_order": "ferromagnetic", "kind_of_order_is_decided_in_this_method": false}, "notes_on_the_results": {"notes": ["In 10²¹ V/m², Vzz comes out as +3.72 (asymmetry 0.12) at Np. That isn't given as a value, since the f shell may be partly filled, and this calculation can't be relied on for which of its orbitals are filled.", "Where the asymmetry is near 1, Vzz's sign and axis say little.", "The remaining notes are on the crystal's structure and ground state.", "The magnetic order is undecided, since the lowest states are too close to rank with confidence.", "The gap depends on the order: in r²SCAN+rVV10 and on the same k-points, another state, with opposed spins and no net moment, has a gap that is 0.16 eV wider.", "A distortion to a lower symmetry strains the crystal by up to 0.4%, which is averaged out in the structure that is given.", "The magnetic order is in doubt, since the runs that ranked the orders may have filled the orbitals differently."]}, "run_times": {"this_property": ["r²SCAN+rVV10 single point with electric field gradients (4 atoms, 256 k-points, spin-polarised): 2.5 min on 4 vCPUs (Intel Xeon)."]}}